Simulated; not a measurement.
{"formula": "PdIn", "space_group": "Pm-3m", "property": "lattice thermal conductivity", "of": {"temperature_K": 300}, "method": {"name": "the phonons' Boltzmann equation with three-phonon, four-phonon and isotope scattering but none by electrons, and wave-like tunnelling between branches, on forces from r²SCAN", "program": "The DFT code, phono3py 4.13 and FourPhonon 1.3, with our own scripts for the force constants", "known_error": "In our tests near 300 K, some in PBEsol, crystals that were too anharmonic for this method or had imaginary modes came out at 0.3 to 4 times the measured value."}, "notes": ["In r²SCAN the crystal has no gap, or one of under 0.1 eV. Heat that electrons carry, which is most of a good metal's, is left out, and so is their scattering of phonons. In our test, InAs, InSb and black phosphorus, whose calculated gaps are under 0.1 eV, came within 13% of their measured conductivities. Cu, TiC and θ-TaN came within 15% of the lattice's part in published calculations that have that scattering, but W was 4 times as high. Al was about 2 to 3.5 times as high as published even without it.", "The supercells' electrons are smeared by 0.2 eV, which weakens any anomaly that comes from the Fermi surface.", "Wavevectors q are in the reciprocal axes of the conventional cell.", "The remaining notes are on the crystal's structure and ground state.", "A real form can lie above another if it is made at high pressure or temperature. DFT can also misrank two forms, as r²SCAN puts rutile above anatase, and hcp Co above bcc."], "caution": "Some of these results are doubtful; see the notes after them.", "structure": {"cell": {"a": 3.267}, "sites": [["Pd", "1a", 0, 0, 0], ["In", "1b", 0.5, 0.5, 0.5]], "relaxed_in": "r²SCAN", "starting_structure": "a calculated one from the Materials Project"}, "values": {"conductivity_W_per_m_K": null}, "ground_state": {"method": "r²SCAN", "program": "dft", "energy_above_hull_meV_per_atom": 6, "magnetic_order": "none"}, "notes_on_the_results": {"notes": ["The conductivity isn't settled, since at 300 K the calculated widths of its phonons are on average 9.5% of their frequencies, and we trust this perturbation theory only up to 8%. The fitted force constants give no imaginary phonon.", "The solution itself came to 1.49 W/(m K), as a mean over directions. That and the figures below may be far off, and count as no values. In our tests, crystals that were too anharmonic mostly came out at 0.4 to 0.9 times their measured conductivities, but CuI at 4 times. The force constants were fitted to the forces in 72 randomly displaced supercells, without the long-range forces of Born charges, which need a gap.", "The heat capacity is 2.32 MJ/(m³ K). In displacements as large as classical thermal motion's, the cubic forces are 26% of the harmonic ones. The strongest bonds set that figure, which says little of a loosely held atom. Over all the modes, most of which carry little heat, the phonons' widths are on average 9.5% of their frequencies. Four-phonon collisions make 24% of the scattering of those that carry the heat.", "Half of the heat is carried by phonons below 50 cm⁻¹, and nine tenths below 116, in a spectrum that reaches 169. Half is carried by free paths of over 3.6 nm, in modes that hold 3.2% of the heat capacity. Half is carried by phonons that are faster than 1.9 km/s, and half by those that live longer than 1.8 ps. These medians follow whichever modes still carry the heat, so more scattering can raise them.", "By frequency, in steps of 20 cm⁻¹ from zero, the shares of the heat are 16, 20, 26, 19, 6, 4 and 5%, with 4% above 140. By branch, counted from the lowest at each wavevector, they are 31, 20, 36, 7, 5 and 1%.", "These are the 8 modes with the largest shares of the heat on this mesh of 9,261 wavevectors, each with its number of equivalent wavevectors, its frequency, speed and lifetime, and their joint share: branch 3 at q = (1/21, 0, 0), ×6, 19 cm⁻¹, 3.9 km/s, 60 ps, 9.5%; branch 3 at q = (1/21, 1/21, 0), ×12, 30 cm⁻¹, 4.2 km/s, 12 ps, 3.8%; branch 3 at q = (2/21, 1/21, 0), ×24, 45 cm⁻¹, 3.8 km/s, 7.0 ps, 2.9%; branch 3 at q = (2/21, 0, 0), ×6, 38 cm⁻¹, 3.6 km/s, 20 ps, 2.0%; branch 3 at q = (2/21, 1/21, 1/21), ×24, 50 cm⁻¹, 3.9 km/s, 4.6 ps, 1.9%; branch 3 at q = (1/21, 1/21, 1/21), ×8, 37 cm⁻¹, 4.2 km/s, 8.1 ps, 1.5%; branch 1 at q = (2/21, 1/21, 0), ×24, 18 cm⁻¹, 2.2 km/s, 10 ps, 1.4%; branch 3 at q = (1/7, 1/21, 0), ×24, 59 cm⁻¹, 3.4 km/s, 4.2 ps, 1.2%. The modes nearest Γ also stand for the longer waves that the mesh misses, so their shares, and those of the lowest frequencies, depend on the mesh. The four-phonon rates are sampled at random, so the lifetime and share of a mode that is scattered mostly that way can be far off.", "It would be 34% higher without four-phonon scattering, the same with one isotope of each element, and 1% lower by relaxation times, which treat every collision as resisting the flow. Tunnelling between modes gives 9% of it, or 0.14 W/(m K), which is left out of the shares of the heat above. Tunnelling isn't calculated again for any figure in grains, with one isotope or without four-phonon scattering. Our own correction for the longest sound waves, which phono3py's mesh samples poorly, gives 7% of the conductivity. In grains of 100 nm, whose walls scatter every phonon, it is 1.28 W/(m K), or 86% as much.", "At 300 K its phonons are strongly damped. Heat then also shifts their frequencies, which is left out, and can change the value by a third or more.", "A separate calculation of its harmonic spectrum, by frozen waves, found no imaginary mode at its own wavevectors.", "The remaining notes are on the crystal's structure and ground state.", "Another structure of this formula, one built by analogy with a form of PdAl, in space group P2_13, lies 6 meV per atom below the crystal."]}, "run_times": {"this_property": ["Drawing of randomly displaced supercells: 1 s on 4 vCPUs (AMD EPYC).", "r²SCAN single point, 76 runs: from 9 s (18 atoms, 72 k-points) to 2.2 min (30 atoms, 100 k-points) on 16 vCPUs, summing to 34 min.", "phono3py and FourPhonon, phonon Boltzmann transport with three-phonon scattering and randomly sampled four-phonon processes, after a fit of force constants to given forces (2 atoms, 9,261 three-phonon q-points): 3.1 min on 16 vCPUs (AMD EPYC).", "Together these used 9.9 vCPU-hours."]}}